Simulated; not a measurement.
{"formula": "LaCoPdGe2", "space_group": "I-4m2", "property": "magnetic moments under pressure", "method": {"name": "r²SCAN, from cells of slightly less and more volume with the shape and atoms relaxed, at 0 K", "program": "dft", "known_error": "In our tests of r²SCAN on three strongly magnetic metals, the net moment's fall with pressure was within 12% of the measured one in two of them, but three times too small in YFe₂, and in 29 crystals whose d ln m/d ln V was 1 or more, another meta-GGA found no magnetic order in half, and typically differed by a factor of two in the rest."}, "notes": ["The remaining notes are on the crystal's structure and ground state.", "r²SCAN can give a metal moments that are too large, or that the real one lacks, and can choose the wrong order."], "structure": {"cell": {"a": 4.263, "c": 10.25}, "sites": [["La", "2a", 0, 0, 0], ["Co", "2c", 0, 0.5, 0.25], ["Pd", "2d", 0, 0.5, 0.75], ["Ge", "4e", 0, 0, 0.3722]], "relaxed_in": "r²SCAN", "starting_structure": "a calculated one from the Alexandria database"}, "values": {"log_moment_slope_with_log_volume": 0.74, "hydrostatic_bulk_modulus_GPa": 108}, "ground_state": {"method": "r²SCAN", "program": "dft", "energy_above_hull_meV_per_atom": 0, "magnetic_order": "antiferromagnetic"}, "notes_on_the_results": {"notes": ["With 2% less and more volume (steps of 0.02 in ln V), and the shape and atoms relaxed, in the same magnetic order, the pressure changes by +2.26 and −2.05 GPa, which is a bulk modulus of 108 GPa. Each 1% of volume changes a by 0.33% and c by 0.35%.", "The integral of the spin density's size, which is 0.41 μB per atom, changes by −1.53% when squeezed and by +1.44% when stretched, so d ln m/d ln V is 0.74."]}, "run_times": {"this_property": ["r²SCAN relaxation in a fixed cell, 6 runs (10 atoms, 480 k-points, spin-polarised): from 20 s (1 step) to 57 s (2 steps) on 16 vCPUs, summing to 3.7 min."]}}